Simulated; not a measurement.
{"formula": "Y5Cu3", "space_group": "P4/mmm", "property": "surface energy and work function", "of": {"face": "(1 0 1)", "terminations": ["Cu, with Cu at 0.37 Å and Cu at 0.74 Å beneath it as cut", "Y, with Y at 0.37 Å, Y at 0.72 Å, Y at 1.08 Å and Y at 1.45 Å beneath it as cut"]}, "method": {"name": "r²SCAN on a slab", "program": "dft", "known_error": "In our r²SCAN tests, work functions were 0.2 eV too low on average and up to 0.7 (37 faces of 16 crystals), and five elements' mean surface energies within 21% of measurement; compounds' are untested."}, "notes": ["The surface stress is rough: in our test on one face of a metal, it went from 0.8 to 1.9 N/m with the mesh and the thickness.", "The cut breaks 21.1 Y–Cu (2.97 to 3.01 Å), 15.8 Y–Y (3.48 to 3.81 Å) and 5.3 Cu–Cu (3.48 Å) bonds per nm², for the two new faces together.", "The slab's two sides differ, so its energy and stress are their means, and any pair of numbers is in the order of the terminations.", "The slab is bare and stoichiometric. A learned potential (PET-OMat) chose its cut and starting positions, from which r²SCAN relaxed it, with its middle held. A reconstruction may have been missed, and no other thickness was tried."], "structure": {"cell": {"a": 3.475, "c": 16.015}, "sites": [["Y", "1a", 0, 0, 0], ["Y", "2g", 0, 0, 0.213], ["Y", "2h", 0.5, 0.5, 0.3948], ["Cu", "1b", 0, 0, 0.5], ["Cu", "2h", 0.5, 0.5, 0.1086]], "relaxed_in": "r²SCAN", "starting_structure": "a calculated one from the Alexandria database", "slab": {"atoms": 24, "thickness_A": 10.2, "surface_cell": {"a": 3.48, "b": 16.39, "gamma": 90.0}}}, "values": {"mean_surface_energy_J_per_m2": 1.33, "work_function_eV": [3.97, 3.34], "mean_tensile_surface_stress_averaged_over_directions_N_per_m": 0.5, "outer_atoms_move_out_from_slab_middle_A": [{"Cu": -0.31}, {"Y": -0.14}]}, "ground_state": {"method": "r²SCAN", "program": "dft", "energy_above_hull_meV_per_atom": 39, "magnetic_order": "none"}, "notes_on_the_results": {"notes": ["Another cut of this face gives 1.33 J/m², as the mean of its two sides.", "Another cut of this face gives 1.3 J/m²."]}, "run_times": {"this_property": ["The learned potential PET-OMat, first guess at the structure, which DFT may not use (8 atoms): 12 s on 4 vCPUs (AMD EPYC).", "The learned potential PET-OMat, screening and relaxations of candidate slabs, 3 runs (at most 112 atoms): from 39 s (1 face) to 3.9 min (15 faces) on 16 vCPUs (AMD EPYC), summing to 5.2 min.", "r²SCAN relaxation in a fixed cell (8 atoms, 121 k-points, cell with vacuum, 3 steps): 31 s on 4 vCPUs (Intel Xeon).", "r²SCAN relaxation in a fixed cell, 6 runs (cell with vacuum): from 30 s (24 atoms, 33 k-points, 4 steps) to 4.2 min (48 atoms, 22 k-points, 7 steps) on 16 vCPUs, summing to 9.2 min.", "r²SCAN single point, 2 runs (8 atoms): 49 s (256 k-points, cell with vacuum) and 73 s (1,216 k-points) on 4 vCPUs (Intel Xeon).", "r²SCAN single point, 9 runs: from 9 s (8 atoms, 1,280 k-points) to 77 s (48 atoms, 32 k-points, cell with vacuum) on 16 vCPUs (AMD EPYC), summing to 6.2 min.", "Together these used 5.7 vCPU-hours.", "These runs were for 7 cuts of its faces together."]}}